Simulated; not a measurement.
{"title": "HF breaking the Si–O back bond of (*O)₂SiF₂, with NH₃ as the proton's relay, on α-quartz SiO₂(10-10) with 7.6 vicinal silanols per nm² (after 1 HF)", "sort": "cleavage of a back bond", "process": "chemical etching, by neutral molecules or atoms in a vacuum, with no ions, light or solvent", "equation": "(*O)₂SiF₂ + HF(g) + NH₃(g) → (*O)SiF₃ + *OH + NH₃(g)", "notation": "A star marks an atom that is bound to the rest of the solid, a dot a dangling bond, and (g) one molecule or atom in the gas.", "surface": "α-quartz SiO₂(10-10) with 7.6 vicinal silanols per nm². On the reacting Si atom, F took the place of OH. The surface had already been through (*O)₃SiF + HF(g) → (*O)₂SiF₂ + *OH. Each earlier step gave the lowest such product that a search found, whatever its barrier.", "molecules": ["HF, hydrogen fluoride", "NH₃, ammonia"], "series": [{"series": "A molecule breaks one of a surface atom's bonds (the etchant: HF; the surface: α-quartz SiO₂(10-10) with 7.6 vicinal silanols per nm²; the site: 1; the bond: to *O (a back bond); the atom's end groups: F₂; the atom's bonds to the solid: 2; the earlier steps: 1 × HF)", "what_changes": "the proton's relay", "here": "NH₃"}, {"series": "A molecule breaks one of a surface atom's bonds (the etchant: HF; the proton's relay: NH₃; the atom's end groups: F₂; the atom's bonds to the solid: 2; the earlier steps: 1 × HF; the kind of bond: one to the solid)", "what_changes": "the surface and its site, and where an atom has unlike bonds the one that breaks", "here": "α-quartz SiO₂(10-10) with 7.6 vicinal silanols per nm²; site 1; (*O)₂SiF₂; bond to *O (a back bond)"}, {"series": "A molecule breaks one of a surface atom's bonds (the etchant: HF; the proton's relay: NH₃; the surface: α-quartz SiO₂(10-10) with 7.6 vicinal silanols per nm²; the site: 1; the atom's end groups at first: F; the kind of bond: one to the solid; the earlier steps' gas: HF)", "what_changes": "the number of earlier steps on that atom", "here": "1, (*O)₂SiF₂, bond to *O (a back bond)"}], "method": {"slab": "The slab was cut from the bulk crystal, with six planes of Si. Its lowest layers are held at the bulk's places, and their cut bonds are capped with OH. Its top was annealed with the learned potential PET-MAD-S 1.6, and r²SCAN+rVV10 then chose among several forms. For this record DFT relaxed all but the 50 held atoms of the slab's 121 (Si₃₀H₂₀O₆₉F₂), in a periodic cell of 11.12 by 11.80 Å at 85° (1.31 nm²) that is 27.5 Å high. The cell's sides and the held atoms' places were set beforehand, with our DFT code, another plane-wave PAW code.", "dft": "Plane-wave PAW DFT in VASP 6.6.1, with a cutoff of 500 eV, the Γ point alone, Gaussian smearing of 0.01 eV and a dipole correction. Each gas is one molecule in a box, at the same cutoff. The PAW datasets are VASP's F_GW_new, H_GW, N_GW_new, O_GW_new and Si, whose projectors are applied in real space on slabs. Structures were converged on r²SCAN+rVV10's own forces, to 0.03 eV/Å unless a doubt says otherwise, by our optimiser, in which a learned potential only chooses the next point. Each energy is then a single point from a fresh start, with its total moment held at a whole number. Where a closed shell on a slab had orbitals that polarise easily, or a narrow gap, a start with opposed moments was tried too, and a triplet if that won, if the gap was narrow or, in r²SCAN+rVV10, if one atom had filled and empty levels close together. A molecule with a small gap was tried at other total moments. Other methods began from r²SCAN+rVV10's moments, and on a slab kept an open shell's total. The lowest state is given, and that search can miss a lower one. The values in HSE06-D3(BJ), rev-vdW-DF2 and RPBE are such single points on r²SCAN+rVV10's structures, and not those methods' own minima or saddles. RPBE has no dispersion term, so can put a state that dispersion binds, as it does a large adsorbed molecule, far too high. Short launches in RPBE start each run, seed its spins, and print the charges of r²SCAN+rVV10's orbitals, which they then hold still. Their energies and forces, of which VASP can warn, aren't used. HSE06's exact exchange is on VASP's coarser grid (PRECFOCK = Fast), which by an estimate puts about 1% of such cases off by 0.02 to 0.05 eV, or over 10% of a small value.", "search": "Paths were searched with the potential PET-MAD (PET-MAD-S 1.6, learned from r²SCAN without spin), with D3(BJ) added. From 2 choices of reacting atoms it relaxed 179 poses with the bonds half made, tried to climb from 26 of them to saddles, and drove the bonds from 16 other starts, and found 13 paths, repeats included. 5 of the lowest paths were then tried in DFT. The record gives one that runs downhill from the gas if there is one, and otherwise the lowest, preferring those without side reactions. Each saddle has a negative curvature in DFT, and was followed down on both sides. A lower path, or another reaction altogether, may exist. Any barrier between the gas and the path's start wasn't searched for in DFT. Beside those counts, a second search from 40 new starts, with another learned potential, offered DFT two further paths. The path that is given came from it. The lowest product was also sought by a second search, from new starts. Adsorbed forms were then sought again, by 236 relaxations on PET-MAD, this time also keeping those in which a proton passes to a base. DFT relaxed 5 of the new forms, which gave the adsorbed complex.", "clusters": "A value “on a cluster” is the slab's in HSE06-D3(BJ), plus the named method's less HSE06-D3(BJ)'s on H8F3NO2Si2, which is cut from each structure around the reacting atoms, with H on its 4 cut bonds. A gas is its own cluster. Those runs are PySCF's, all-electron and scalar-relativistic (X2C), with density fitting and no counterpoise correction. The functionals are in x2c-TZVPPall with added diffuse functions, and the VV10 and rVV10 terms are evaluated on densities that were converged without them. CCSD(T) is on restricted Hartree–Fock orbitals in x2c-TZVPPall, with a frozen core, and without the empty natural orbitals that MP2 and HSE06 hardly fill. MP2 adds those orbitals and the step to x2c-QZVPPall with diffuse functions, without extrapolating. Whatever the cluster leaves out, such as most of a molecule's binding by dispersion, stays the hybrid's. As a test of the cut, the change from r²SCAN+rVV10 to HSE06-D3(BJ) in the barrier differs by 0.01 eV between cluster and slab, or 1% of that value. In six steps of deposition, ωB97M-V's values on a cluster lay a mean 0.07 eV (6%) from its values on the whole slab in our DFT code, mostly binding more, and 0.19 eV (25%) for one adsorption.", "zero_point_terms": "They are harmonic, from the vibrations of 12 atoms at and around the reacting bonds, with all the others held. DFT's are from central differences of 0.03 Å, which soften the turning of an X–H, so that a free H₂'s or HF's reads up to about 200i cm⁻¹. "}, "known_errors": ["Where 17 saddles from the same search were set against experiments, mostly for small molecules on silicon and metals, r²SCAN+rVV10's energy from the gas was off by 0.38 eV on average (70% of their mean size), and too low in 16. Against seven measured activation energies of eliminations from silanes, halodisilanes and germanes in the gas, r²SCAN+rVV10 with zero-point terms was off by 0.18 eV on average (8%), and missed our mark on the changes between like reactions (0.28 eV off, or about 100% of their mean size). On those molecules ωB97M-V (7%) and CCSD(T) (5%) met our marks. The highest step of one atom's removal didn't predict the measured activation energies of eight whole etches of Si and SiO₂, and missed our mark. Three of those, all by halogens or their atoms, had a stage for which no path to a stable product was found, and the other five were off by 0.8 eV on average (about 80%). These checks, and any counts of repeated searches, are from calculations in our DFT code, another code. The quickest 26 of 28 steps that were searched afresh in both codes had the same sort of outcome, though in one a search found only a part of the path. Their r²SCAN+rVV10 barriers and other energies differed by a mean 0.018 eV (under 2%), and by at most 0.05 eV but for two reaction energies (0.13 and 0.28 eV), whose searches probably found different products. The other 2 weren't compared.", "In a random 44 steps with a whole barrier, a harder search from another seed moved that by a mean 0.04 eV (3%), and lowered no highest saddle by over 0.05 eV, but in two it found only a barrier 0.3 or 0.5 eV (5 or 48%) higher. Of eight with a partial or stray path, it lowered one by 1.05 eV (75% of those barriers' mean). Of 11 with no barrier, it gave a saddle in one. ", "Energies are electronic ones, extrapolated to no smearing, with no zero-point, thermal or entropy terms and no spin–orbit coupling. They hold for this slab and coverage, and the slab's size wasn't varied for this case.", "A lower adsorbed form may still lie nearby. ", "A surface that earlier steps prepared may not be in its lowest form. "], "doubts": ["Some of these results are doubtful; see the notes after them."], "reacting_bonds": {"mechanism_searched": "The reacting Si atom gains F, and the O atom from which it parts gains H. The proton goes by way of NH₃, which takes it and gives up one of its own.", "site_and_mechanism": "by a relay", "bonds_to_form": ["Si71–F122", "N124–H123", "O77–H125"], "bonds_to_break": ["F122–H123", "N124–H125", "Si71–O77"]}, "outcome": "Two saddles were found on the path. The step's largest rise is from the adsorbed complex to the products apart.", "values": [{"quantity": "barrier", "definition": "The energy of saddle 2 less that of the adsorbed complex. It's the path's largest rise from a minimum to a later saddle. The path itself starts 0.36 eV above the latter, and no barrier between those two was calculated.", "eV": {"r²SCAN+rVV10": 1.02, "CCSD(T) on a cluster": 1.1, "HSE06-D3(BJ)": 1.18, "rev-vdW-DF2": 1.1, "RPBE": 1.14, "ωB97M-V on a cluster": 1.1}, "agreement": "The slab's 3 methods with dispersion span 0.16 eV, or 16% of r²SCAN+rVV10's value.", "zero_point_term_to_add_eV": {"r²SCAN+rVV10": -0.07}}, {"quantity": "saddle's energy from the gas", "definition": "The energy of saddle 2 less that of the reactants apart. It's negative where the saddle lies below the gas's level.", "eV": {"r²SCAN+rVV10": -0.76, "CCSD(T) on a cluster": -0.37, "HSE06-D3(BJ)": -0.47, "rev-vdW-DF2": -0.62, "RPBE": 0.19, "ωB97M-V on a cluster": -0.47}, "agreement": "The slab's 3 methods with dispersion agree on the sign, and span 0.29 eV, or 38% of r²SCAN+rVV10's value. RPBE, without dispersion, has the opposite sign to r²SCAN+rVV10.", "zero_point_term_to_add_eV": {"r²SCAN+rVV10": 0.17}}, {"quantity": "reverse barrier", "definition": "The energy of saddle 1 less that of intermediate 1. It's the largest such rise on the way back from the path's end. Each method takes its own largest such value, among the sound states that it calculated, so in RPBE it's from the path's end to saddle 2.", "eV": {"r²SCAN+rVV10": 0.14, "CCSD(T) on a cluster": 0.15, "HSE06-D3(BJ)": 0.1, "rev-vdW-DF2": 0.08, "RPBE": 0.15, "ωB97M-V on a cluster": 0.14}, "agreement": "The slab's 3 methods with dispersion span 0.06 eV, or 43% of r²SCAN+rVV10's value.", "zero_point_term_to_add_eV": {"r²SCAN+rVV10": -0.07}}, {"quantity": "largest rise", "definition": "Each method's own largest rise from one state to a later one, between the reactants and the products, among the states that it calculated. In r²SCAN+rVV10 it's from the adsorbed complex to the products apart. In r²SCAN+rVV10 its surface after the step lies 0.46 eV above the lowest product found, so a better way to the gas may need up to that much less.", "eV": {"r²SCAN+rVV10": 1.62, "CCSD(T) on a cluster": 1.46, "HSE06-D3(BJ)": 1.65, "rev-vdW-DF2": 1.66, "RPBE": 1.14, "ωB97M-V on a cluster": 1.52}, "agreement": "The slab's 3 methods with dispersion span 0.04 eV, or 2% of r²SCAN+rVV10's value.", "zero_point_term_to_add_eV": {"r²SCAN+rVV10": -0.15}}, {"quantity": "adsorption energy", "definition": "The energy of the adsorbed complex less that of the reactants apart. It's negative where the gas binds, and includes a proton's move to a base. Only places near the reacting sites were searched.", "eV": {"r²SCAN+rVV10": -1.79, "CCSD(T) on a cluster": -1.47, "HSE06-D3(BJ)": -1.65, "rev-vdW-DF2": -1.72, "RPBE": -0.95, "ωB97M-V on a cluster": -1.57}, "agreement": "The slab's 3 methods with dispersion agree on the sign, and span 0.14 eV, or 8% of r²SCAN+rVV10's value. RPBE, without dispersion, has the same sign as r²SCAN+rVV10.", "zero_point_term_to_add_eV": {"r²SCAN+rVV10": 0.24}}, {"quantity": "reaction energy", "definition": "The energy of the products apart less that of the reactants apart. It's negative where the step releases energy. The surface after was relaxed from this path's end, and may not be in its lowest form.", "eV": {"r²SCAN+rVV10": -0.17, "CCSD(T) on a cluster": -0.02, "HSE06-D3(BJ)": 0.0, "rev-vdW-DF2": -0.06, "RPBE": 0.16, "ωB97M-V on a cluster": -0.05}, "agreement": "The slab's 3 methods with dispersion span 0.17 eV, or 100% of r²SCAN+rVV10's value. RPBE, without dispersion, has the opposite sign to r²SCAN+rVV10.", "zero_point_term_to_add_eV": {"r²SCAN+rVV10": 0.1}}, {"quantity": "reaction energy to the lowest product found", "definition": "The same equation's energy, to the lowest product of a separate search over sites and conformers, which a learned potential proposed and DFT relaxed. No path to that product was calculated. This case's series take this value. Its route or site: by a relay. In it O65 is bonded to H125 and Si70; Si71 is bonded to F122, F119, F120 and O77; F122 is bonded to Si71; H125 is bonded to O65.", "eV": {"r²SCAN+rVV10": -0.63, "HSE06-D3(BJ)": -0.48, "rev-vdW-DF2": -0.56, "RPBE": -0.34}, "agreement": "The slab's 3 methods with dispersion agree on the sign, and span 0.15 eV, or 24% of r²SCAN+rVV10's value. RPBE, without dispersion, has the same sign as r²SCAN+rVV10."}, {"quantity": "reaction energy before anything leaves", "definition": "The energy of the path's end less that of the reactants apart.", "eV": {"r²SCAN+rVV10": -0.84, "CCSD(T) on a cluster": -0.51, "HSE06-D3(BJ)": -0.56, "rev-vdW-DF2": -0.67, "RPBE": 0.04, "ωB97M-V on a cluster": -0.56}, "agreement": "The slab's 3 methods with dispersion agree on the sign, and span 0.28 eV, or 33% of r²SCAN+rVV10's value. RPBE, without dispersion, has the opposite sign to r²SCAN+rVV10.", "zero_point_term_to_add_eV": {"r²SCAN+rVV10": 0.19}}, {"quantity": "desorption energy of what leaves", "definition": "The energy of the products apart less that of the path's end. It includes the surface's relaxation afterwards, and no barrier to it was searched for. In r²SCAN+rVV10 its surface after the step lies 0.46 eV above the lowest product found, so a better way to the gas may need up to that much less.", "eV": {"r²SCAN+rVV10": 0.67, "CCSD(T) on a cluster": 0.49, "HSE06-D3(BJ)": 0.56, "rev-vdW-DF2": 0.61, "RPBE": 0.12, "ωB97M-V on a cluster": 0.51}, "agreement": "The slab's 3 methods with dispersion agree on the sign, and span 0.11 eV, or 16% of r²SCAN+rVV10's value. RPBE, without dispersion, has the same sign as r²SCAN+rVV10.", "zero_point_term_to_add_eV": {"r²SCAN+rVV10": -0.1}}], "rate_constants": {"about": "log₁₀ of rates in s⁻¹ over one saddle at one site, by harmonic transition-state theory. Each takes its method's energies, and r²SCAN+rVV10's quantum vibrations of the atoms that the zero-point terms cover, with those under 50 cm⁻¹ raised to that. The spread is that of the methods with dispersion. It isn't the whole error, since tunnelling, other paths, anharmonic motion and the other atoms' entropy are left out. None is given where a barrier is too low for the theory, or from a molecule that the method binds by under 3kT. They haven't been checked against measurements, and aren't rates of growth or etching.", "tables": [{"of": "From the adsorbed complex over saddle 2. The products lie above this saddle, so the whole step can be far slower.", "rates": [{"celsius": 25, "log10_per_second": {"r²SCAN+rVV10": -3.1, "CCSD(T) on a cluster": -4.5, "HSE06-D3(BJ)": -5.9, "rev-vdW-DF2": -4.5, "RPBE": -5.2, "ωB97M-V on a cluster": -4.5}, "spread_in_decades": 2.8}, {"celsius": 250, "log10_per_second": {"r²SCAN+rVV10": 3.9, "CCSD(T) on a cluster": 3.1, "HSE06-D3(BJ)": 2.3, "rev-vdW-DF2": 3.1, "RPBE": 2.7, "ωB97M-V on a cluster": 3.1}, "spread_in_decades": 1.6}, {"celsius": 600, "log10_per_second": {"r²SCAN+rVV10": 7.6, "CCSD(T) on a cluster": 7.2, "HSE06-D3(BJ)": 6.7, "rev-vdW-DF2": 7.2, "RPBE": 6.9, "ωB97M-V on a cluster": 7.2}, "spread_in_decades": 0.9}]}, {"of": "Backwards from intermediate 1 over saddle 1. The molecule can desorb instead, so this doesn't rank gases by how readily they react.", "rates": [{"celsius": 25, "log10_per_second": {"r²SCAN+rVV10": 11.6, "CCSD(T) on a cluster": 11.4, "HSE06-D3(BJ)": null, "rev-vdW-DF2": null, "RPBE": null, "ωB97M-V on a cluster": 11.5}}, {"celsius": 250, "log10_per_second": {"r²SCAN+rVV10": null, "CCSD(T) on a cluster": 12.1, "HSE06-D3(BJ)": null, "rev-vdW-DF2": null, "RPBE": null, "ωB97M-V on a cluster": null}}]}]}, "notes": ["In the adsorbed complex a proton is already shared or has passed to a base, and no other bond has changed. That is the lowest state found before the highest saddle.", "Where two minima follow each other on the path, the saddle between them wasn't located. They can differ in conformation or in bonding."], "states": {"about": "All of these are r²SCAN+rVV10's, unless a key names another method. An atom's number is its place in the cell, and a bonded neighbour is any atom within about 1.3 times the sum of the covalent radii, which at a saddle can be a mere contact. Energies count from the surface before the step, with any arriving gas far away. An imaginary wavenumber is from DFT's curvature along a direction that the optimiser's model gave, so its size is roughly a lower limit. Stiff vibrations are the harmonic ones above 1300 cm⁻¹, of the atoms around the reacting bonds alone. A slab's gap and edges are those of the whole thin slab at its k-points, surface states and underside included, so they aren't the material's own. Where a molecule has no bound empty level, its LUMO is a state of its box. The dipole is the whole cell's, and is positive where its positive end is on top. Bader's charges are from VASP's smooth valence density, in basins that critic2 found, and in tests lay up to 0.23 e from those of our DFT code (about 6% of Si's, and 10% of H's). ", "in_order": [{"state": "the surface before the step", "is": "a minimum", "lengths_Å": {"Si71–O77": 1.6}, "bonded_neighbours_Å": {"Si71": "F120 1.58, F119 1.58, O77 1.60, O65 1.60", "O77": "Si71 1.60, Si67 1.63"}, "bader_charges_e": {"Si71": 3.27, "O77": -1.62}, "gap_eV": {"r²SCAN+rVV10": 6.2, "HSE06-D3(BJ)": 7.31}, "band_edges_from_the_vacuum_eV": {"r²SCAN+rVV10": {"highest_filled": -8.29, "lowest_empty": -2.09}, "HSE06-D3(BJ)": {"highest_filled": -9.24, "lowest_empty": -1.93}}, "dipole_e_Å": -0.28, "angles_deg": {"Si71–O77–Si67": 130}}, {"state": "the first arriving gas", "is": "a molecule of HF", "lengths_Å": {"F122–H123": 0.92}, "stiff_vibrations_per_cm": [4055], "bonded_neighbours_Å": {"F122": "H123 0.92", "H123": "F122 0.92"}, "bader_charges_e": {"F122": -0.77, "H123": 0.77}, "homo_lumo_gap_eV": {"r²SCAN+rVV10": 9.72, "HSE06-D3(BJ)": 10.73}}, {"state": "the second arriving gas", "is": "a molecule of NH₃", "lengths_Å": {"N124–H125": 1.01}, "stiff_vibrations_per_cm": [1663, 1665, 3449, 3570, 3574], "bonded_neighbours_Å": {"N124": "H126 1.01, H125 1.01, H127 1.01", "H125": "N124 1.01"}, "bader_charges_e": {"N124": -1.23, "H125": 0.41}, "homo_lumo_gap_eV": {"r²SCAN+rVV10": 6.21, "HSE06-D3(BJ)": 6.75}}, {"state": "the adsorbed complex", "is": "a minimum off the path, the lowest that was found before the step's heavy atoms react, which may lie at another site", "energy_eV": -1.79, "lengths_Å": {"N124–H123": 1.09, "F122–H123": 1.46, "N124–H125": 1.03, "F122–H115": 1.37, "H125–O114": 1.79}, "bonded_neighbours_Å": {"O114": "H118 0.98, Si75 1.62", "H115": "O111 1.06", "F122": "none", "H123": "N124 1.09", "N124": "H126 1.01, H127 1.03, H125 1.03, H123 1.09", "H125": "N124 1.03"}, "bader_charges_e": {"O114": -1.52, "H115": 0.7, "F122": -0.8, "H123": 0.62, "N124": -1.36, "H125": 0.56, "sum over the atoms from the gas": 0.05}, "gap_eV": {"r²SCAN+rVV10": 6.04, "HSE06-D3(BJ)": 7.15}, "dipole_e_Å": 0.15}, {"state": "the path's start", "is": "a minimum", "energy_eV": -1.43, "lengths_Å": {"Si71–F122": 3.03, "N124–H123": 1.33, "O77–H125": 3.01, "F122–H123": 1.1, "N124–H125": 1.02, "Si71–O77": 1.61}}, {"state": "saddle 1", "is": "a saddle", "energy_eV": -1.33, "lengths_Å": {"Si71–F122": 2.26, "N124–H123": 1.14, "O77–H125": 2.98, "F122–H123": 1.32, "N124–H125": 1.02, "Si71–O77": 1.62}, "angles_deg": {"H123–F122–Si71": 102, "O77–Si71–F122": 78, "F122–H123–N124": 173, "H125–N124–H123": 108, "N124–H125–O77": 96, "Si71–O77–H125": 91}, "stiff_vibrations_per_cm": [1515, 1556, 1687, 1710, 1846, 3312, 3398, 3558], "bonded_neighbours_Å": {"Si71": "F120 1.58, F119 1.59, F122 2.26, O77 1.62, O65 1.65", "O77": "Si67 1.61, Si71 1.62", "F122": "Si71 2.26", "H123": "N124 1.14", "N124": "H127 1.01, H125 1.02, H126 1.03, H123 1.14", "H125": "N124 1.02"}, "bader_charges_e": {"Si71": 3.28, "O77": -1.62, "F122": -0.79, "H123": 0.63, "N124": -1.34, "H125": 0.51}, "gap_eV": {"r²SCAN+rVV10": 6.05, "HSE06-D3(BJ)": 7.16}, "dipole_e_Å": 0.22}, {"state": "intermediate 1", "is": "a minimum", "energy_eV": -1.47, "lengths_Å": {"Si71–F122": 1.79, "N124–H123": 1.05, "O77–H125": 2.85, "F122–H123": 1.66, "N124–H125": 1.03, "Si71–O77": 1.66}, "bonded_neighbours_Å": {"Si71": "F119 1.62, F120 1.62, F122 1.79, O77 1.66, O65 1.70", "O77": "Si67 1.60, Si71 1.66", "F122": "Si71 1.79", "H123": "N124 1.05", "N124": "H127 1.01, H125 1.03, H126 1.05, H123 1.05", "H125": "N124 1.03"}, "bader_charges_e": {"Si71": 3.29, "O77": -1.62, "F122": -0.84, "H123": 0.59, "N124": -1.35, "H125": 0.54}, "gap_eV": {"r²SCAN+rVV10": 6.04, "HSE06-D3(BJ)": 7.06}, "dipole_e_Å": 0.37}, {"state": "intermediate 2", "is": "a minimum", "energy_eV": -1.36, "lengths_Å": {"Si71–F122": 1.72, "N124–H123": 1.02, "O77–H125": 2.62, "F122–H123": 2.99, "N124–H125": 1.04, "Si71–O77": 1.67}}, {"state": "saddle 2", "is": "a saddle", "energy_eV": -0.76, "lengths_Å": {"Si71–F122": 1.6, "N124–H123": 1.02, "O77–H125": 1.09, "F122–H123": 2.71, "N124–H125": 1.51, "Si71–O77": 2.27}, "angles_deg": {"H123–F122–Si71": 109, "O77–Si71–F122": 76, "F122–H123–N124": 91, "H125–N124–H123": 112, "N124–H125–O77": 173, "Si71–O77–H125": 90}, "stiff_vibrations_per_cm": [1489, 1648, 1662, 1818, 3438, 3551, 3568], "bonded_neighbours_Å": {"Si71": "F119 1.59, F120 1.59, F122 1.60, O65 1.62, O77 2.27", "O77": "H125 1.09, Si67 1.64, Si71 2.27", "F122": "Si71 1.60", "H123": "N124 1.02", "N124": "H127 1.01, H126 1.02, H123 1.02", "H125": "O77 1.09"}, "bader_charges_e": {"Si71": 3.27, "O77": -1.51, "F122": -0.84, "H123": 0.47, "N124": -1.28, "H125": 0.63}, "gap_eV": {"r²SCAN+rVV10": 6.15, "HSE06-D3(BJ)": 7.27}, "dipole_e_Å": 0.08}, {"state": "the path's end", "is": "a minimum", "energy_eV": -0.84, "lengths_Å": {"Si71–F122": 1.58, "N124–H123": 1.02, "O77–H125": 1.04, "F122–H123": 2.8, "N124–H125": 1.63, "Si71–O77": 2.81}, "stiff_vibrations_per_cm": [1363, 1650, 1665, 2396, 3442, 3556, 3570], "bonded_neighbours_Å": {"Si71": "F120 1.57, F119 1.58, F122 1.58, O65 1.60", "O77": "H125 1.04, Si67 1.63", "F122": "Si71 1.58", "H123": "N124 1.02", "N124": "H127 1.01, H126 1.02, H123 1.02", "H125": "O77 1.04"}, "bader_charges_e": {"Si71": 3.27, "O77": -1.51, "F122": -0.84, "H123": 0.46, "N124": -1.27, "H125": 0.65}, "gap_eV": {"r²SCAN+rVV10": 6.2, "HSE06-D3(BJ)": 7.32}, "dipole_e_Å": 0.13}, {"state": "the surface after the step", "is": "a minimum", "lengths_Å": {"Si71–F122": 1.58, "O77–H125": 0.97, "Si71–O77": 2.82}, "stiff_vibrations_per_cm": [3751], "bonded_neighbours_Å": {"Si71": "F120 1.57, F119 1.57, F122 1.58, O65 1.61", "O77": "H125 0.97, Si67 1.64", "F122": "Si71 1.58", "H125": "O77 0.97"}, "bader_charges_e": {"Si71": 3.27, "O77": -1.47, "F122": -0.84, "H125": 0.67}, "gap_eV": {"r²SCAN+rVV10": 6.22, "HSE06-D3(BJ)": 7.35}, "band_edges_from_the_vacuum_eV": {"r²SCAN+rVV10": {"highest_filled": -8.13, "lowest_empty": -1.91}, "HSE06-D3(BJ)": {"highest_filled": -9.08, "lowest_empty": -1.73}}, "dipole_e_Å": -0.09}, {"state": "the leaving gas", "is": "a molecule of NH₃", "lengths_Å": {"N124–H123": 1.01}, "stiff_vibrations_per_cm": [1663, 1665, 3448, 3568, 3573], "bonded_neighbours_Å": {"H123": "N124 1.01", "N124": "H126 1.01, H123 1.01, H127 1.01"}, "bader_charges_e": {"H123": 0.41, "N124": -1.23}, "homo_lumo_gap_eV": {"r²SCAN+rVV10": 6.21, "HSE06-D3(BJ)": 6.75}}]}, "structures": {"about": "Positions in Å of the reacting groups and the atoms that hold them, with the vacuum along +z. The minima and saddles are r²SCAN+rVV10's. The slab is periodic in its plane, so two bonded atoms may be printed a cell apart.", "the path's start": "O65 2.42 9.15 13.65; Si67 5.23 7.24 13.57; Si71 3.65 9.45 14.64; O77 4.99 8.78 14.04; F119 3.35 8.74 16.02; F120 3.76 10.98 14.98; F122 5.89 10.39 16.45; H123 6.07 9.35 16.77; N124 6.31 8.08 17.08; H125 5.61 7.47 16.68; H126 7.21 7.86 16.65; H127 6.37 7.92 18.07", "saddle 1": "O65 2.47 9.13 13.71; Si67 5.22 7.27 13.53; Si71 3.73 9.52 14.70; O77 4.98 8.80 13.96; F119 3.38 8.75 16.04; F120 3.51 11.07 14.90; F122 5.46 10.20 15.98; H123 5.85 9.06 16.52; N124 6.24 8.05 16.87; H125 5.64 7.32 16.46; H126 7.18 7.96 16.49; H127 6.24 7.96 17.88", "saddle 2": "O65 2.39 9.09 13.94; Si67 5.22 7.20 13.62; Si71 3.09 9.41 15.36; O77 4.95 8.67 14.29; F119 3.48 8.16 16.27; F120 1.95 10.02 16.28; F122 4.09 10.66 15.41; H123 6.33 9.97 16.76; N124 6.17 8.98 16.56; H125 5.53 8.79 15.20; H126 7.07 8.52 16.59; H127 5.57 8.61 17.29", "the path's end": "O65 2.26 9.05 14.13; Si67 5.29 7.20 13.54; Si71 2.84 9.43 15.57; O77 5.12 8.71 14.11; F119 3.45 8.17 16.29; F120 1.74 9.96 16.57; F122 3.89 10.61 15.51; H123 6.30 10.03 16.80; N124 6.11 9.06 16.57; H125 5.53 8.85 15.06; H126 6.99 8.56 16.63; H127 5.48 8.69 17.27"}, "notes_on_the_results": {"doubts": ["Another proposed path, which might be lower, came to nothing in DFT. The path has a hump, at which no saddle was found."]}, "run_times": ["search for the lowest product with the learned potential PET-MAD and D3(BJ), 3 runs (121 to 127 atoms): 692 to 834 s each on 16 vCPUs (AMD EPYC).", "relaxations with the learned potential PET-MAD and D3(BJ) (121 atoms): 605 s on 8 vCPUs (AMD EPYC).", "search for the step's paths with the learned potential PET-MAD and D3(BJ) (127 atoms): 5,955 s on 16 vCPUs (AMD EPYC).", "starts for a second search with the learned potential PET-MAD and D3(BJ) (127 atoms): 519 s on 8 vCPUs (AMD EPYC).", "searches for saddles and their ends with a learned potential, and not DFT (127 atoms): 169 s on one shared H100.", "single points on a second search's paths with the learned potential PET-MAD and D3(BJ) (127 atoms): 378 s on 4 vCPUs (AMD EPYC).", "first guesses at the step's saddles with the learned potential PET-MAD and D3(BJ) (123 atoms): 700 s on 16 vCPUs (AMD EPYC).", "relaxations with a learned potential, and not DFT (123 atoms): 66 s on one shared H100.", "checks of the proposed structures with the learned potential PET-MAD and D3(BJ) (123 atoms): 23 s on 8 vCPUs (Intel Xeon).", "search for adsorbed complexes with the learned potential PET-MAD and D3(BJ), 2 runs (127 atoms): 1,012 to 1,319 s each on 16 vCPUs (AMD EPYC).", "single points of a molecule or a capped cluster in HSE06-D3(BJ), ωB97M-V, r²SCAN+rVV10, in a triple-zeta basis, in PySCF, 10 runs (2 to 16 atoms): 10 to 115 s each on 8 vCPUs (AMD EPYC, Intel Xeon).", "CCSD(T) of a molecule or a capped cluster in a triple-zeta basis, with MP2 in a quadruple-zeta one, in PySCF, 4 runs (2 to 10 atoms): 6 to 112 s each on 8 vCPUs (AMD EPYC, Intel Xeon).", "CCSD(T) of a molecule or a capped cluster in a triple-zeta basis, with MP2 in a quadruple-zeta one, in PySCF, 6 runs (12 to 16 atoms): 123 to 501 s each on 16 vCPUs (AMD EPYC, Intel Xeon)."]}